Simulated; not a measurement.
{"formula": "Zr(AsO4)F", "space_group": "C2/m", "property": "electronic permittivity and Born charges", "method": {"name": "HSE06 perturbation theory, with the ions held, on the structure from r²SCAN", "program": "dft", "known_error": "In our tests of HSE06 on 19 crystals without moments, the electronic permittivity was typically 2% from the measured one, and at worst 35% too low."}, "notes": ["The indices and the reflectance, at normal incidence, hold well below the gap and above the vibrations, and the polarisability is by Clausius and Mossotti's relation. A single permittivity is a mean over directions, and the single index and the reflectance follow from the mean electronic permittivity. The principal indices are listed lowest first, and the birefringence is their spread.", "Tensors have x along a and y in the plane of a and b, and a Born tensor is that of the atom at its site's listed position, with a row for each direction of the field. An element's sites are numbered in the structure's order.", "The structure's stability wasn't tested in HSE06.", "The remaining notes are on the crystal's structure and ground state.", "The gap in r²SCAN is typically 20 to 30% too narrow, by our tests."], "structure": {"cell": {"a": 8.833, "b": 6.705, "c": 6.443, "beta": 107.53}, "sites": [["Zr", "4i", 0.2155, 0, 0.1188], ["As", "4i", 0.3501, 0, 0.7072], ["O", "4i", 0.231, 0, 0.4547], ["O", "4i", 0.4574, 0, 0.2646], ["O", "8j", 0.1956, 0.3145, 0.1406], ["F", "4i", 0.0247, 0, 0.8334]], "relaxed_in": "r²SCAN", "starting_structure": "a calculated one from the Alexandria database"}, "values": {"electronic_permittivity": 3.29, "refractive_index": 1.81, "principal_refractive_indices": [1.788, 1.812, 1.838], "birefringence": 0.051, "reflectance_below_the_gap": 0.084, "electronic_polarisability_Å3_per_formula_unit": 9.39, "electronic_permittivity_tensor": [[3.28, 0, 0], [0, 3.2, 0], [0, 0, 3.38]], "born_charges_e": [{"site": "Zr", "mean": 5.53, "tensor": [[5.6, 0, 0.8], [0, 5.63, 0], [0.04, 0, 5.37]]}, {"site": "As", "mean": 4.08, "tensor": [[4.14, 0, -0.54], [0, 3.68, 0], [0.26, 0, 4.42]]}, {"site": "O1", "mean": -1.93, "tensor": [[-1.05, 0, 0.18], [0, -1.09, 0], [-0.03, 0, -3.63]]}, {"site": "O2", "mean": -2.04, "tensor": [[-3.65, 0, -0.82], [0, -1.01, 0], [-0.62, 0, -1.48]]}, {"site": "O3", "mean": -2.14, "tensor": [[-1.48, 0.48, 0.5], [0.39, -3.22, -0.37], [0.51, -0.14, -1.72]]}, {"site": "F", "mean": -1.36, "tensor": [[-2.07, 0, -0.63], [0, -0.77, 0], [-0.67, 0, -1.23]]}]}, "ground_state": {"method": "r²SCAN", "program": "dft", "energy_above_hull_meV_per_atom": 0, "magnetic_order": "none"}, "run_times": {"this_property": ["HSE06 single point (14 atoms, 18 k-points): 14 s on 16 vCPUs (Intel Xeon).", "HSE06 DFPT permittivity and Born charges with their ground state (14 atoms, 18 k-points, further k-points of its own for the field's response): 84 s on 16 vCPUs (Intel Xeon).", "Together these used 26 vCPU-minutes."]}}